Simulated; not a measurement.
{"series": "On fluorinated monoclinic HfO₂(-111), with 18.3 F per nm², one Hf atom takes one dmae after another", "what_changes": "their number", "about": "These values are gathered from the members' own records, and the series may have further members that aren't given here. A pair of members is compared in the methods that have both. The methods disagree on it if two put it in opposite orders, each by more than any stated margin, and it's otherwise too close to tell if one is within that margin. Signs are counted likewise. A percentage is null where the mean size is within the margin. Agreement between methods doesn't show that they're right.", "quantities": [{"quantity": "the energy to take up the last ligand from its acid, in eV", "methods_and_checks": ["A model of a step in thermal atomic layer etching. Materials and reagents are varied systematically, so this pair needn't be a known or workable etch. Each value is the energy of its equation's right side less the left, so a large positive one is a very unfavourable step. What isn't in square brackets is a gas. Each gas is the one written molecule, though some would condense or form dimers, as those of Al and Ga do strongly. Plane-wave PAW DFT, with no zero-point terms. Learned potentials proposed the structures, r²SCAN+rVV10 converged them, and any other method is a single point on those. RPBE has no dispersion term, so can put a state that dispersion binds, as it does a large adsorbed molecule, far too high. This sort missed our check against the temperatures at which chlorosilanes and TiCl₄ begin to etch fluoride powders, which tests only an order. Over 17 cases, the energy of an atom's whole removal from one flat face in r²SCAN+rVV10 put 28 of 38 like pairs (74%) in the measured order, where the mark was 75% and chance gives 50%. Those cases rest on seven slabs, and no other ligand or sort of surface was tested. With two or more ligands on the atom, one search alone can miss a far lower form. "], "members": [{"member": "1", "note": "[surface] + Hdmae → [Hf with 1 dmae] + HF. It starts from a rebuilt surface, 1.19 eV below the prepared one in r²SCAN+rVV10, in which the Hf atom has already come out onto the surface, 6.3 Å from its site, and has 6 F as neighbours. An O and an F have also traded sites 8 Å from that atom, which gives 0.2 eV of that gain. With 1 dmae, 1 of the surface's own O has changed site. That state's energy includes this, on which the methods can differ much. With 1 dmae, the Hf atom has moved 6.5 Å from its place in the rebuilt surface. dmae is 2-dimethylaminoethoxide. The whole face can rebuild to a lower form. Its own record lists a doubt.", "r²SCAN+rVV10": -1.35, "HSE06-D3(BJ)": -1.11, "rev-vdW-DF2": -0.83, "RPBE": 1.23, "ωB97M-V": -1.45}, {"member": "2", "note": "[Hf with 1 dmae] + Hdmae → [Hf with 2 dmae] + HF. It starts from a rebuilt surface, 1.19 eV below the prepared one in r²SCAN+rVV10, in which the Hf atom has already come out onto the surface, 6.3 Å from its site, and has 6 F as neighbours. An O and an F have also traded sites 8 Å from that atom, which gives 0.2 eV of that gain. With 1 dmae, 1 of the surface's own O has changed site. That state's energy includes this, on which the methods can differ much. With 1 dmae, the Hf atom has moved 6.5 Å from its place in the rebuilt surface. With 2 dmae, 1 of the surface's own O has changed site. That state's energy includes this, on which the methods can differ much. With 2 dmae, the Hf atom has moved 6.5 Å from its place in the rebuilt surface. dmae is 2-dimethylaminoethoxide. The whole face can rebuild to a lower form. Its own record lists a doubt.", "r²SCAN+rVV10": -0.42, "HSE06-D3(BJ)": -0.45, "rev-vdW-DF2": -0.33, "ωB97M-V": -0.61}, {"member": "3", "note": "[Hf with 2 dmae] + Hdmae → [Hf with 3 dmae] + HF. It starts from a rebuilt surface, 1.19 eV below the prepared one in r²SCAN+rVV10, in which the Hf atom has already come out onto the surface, 6.3 Å from its site, and has 6 F as neighbours. An O and an F have also traded sites 8 Å from that atom, which gives 0.2 eV of that gain. With 2 dmae, 1 of the surface's own O has changed site. That state's energy includes this, on which the methods can differ much. With 2 dmae, the Hf atom has moved 6.5 Å from its place in the rebuilt surface. With 3 dmae, 1 of the surface's own O has changed site. That state's energy includes this, on which the methods can differ much. With 3 dmae, the Hf atom has moved 6.5 Å from its place in the rebuilt surface. dmae is 2-dimethylaminoethoxide. The whole face can rebuild to a lower form. Its own record lists a doubt.", "r²SCAN+rVV10": 0.2, "HSE06-D3(BJ)": 0.09, "rev-vdW-DF2": 0.18, "RPBE": 0.94, "ωB97M-V": 0.09}]}, {"quantity": "the energy for the atom to leave with its ligands, in eV", "methods_and_checks": ["A model of a step in thermal atomic layer etching. Materials and reagents are varied systematically, so this pair needn't be a known or workable etch. Each value is the energy of its equation's right side less the left, so a large positive one is a very unfavourable step. What isn't in square brackets is a gas. Each gas is the one written molecule, though some would condense or form dimers, as those of Al and Ga do strongly. Plane-wave PAW DFT, with no zero-point terms. Learned potentials proposed the structures, r²SCAN+rVV10 converged them, and any other method is a single point on those. RPBE has no dispersion term, so can put a state that dispersion binds, as it does a large adsorbed molecule, far too high. This sort missed our check against the temperatures at which chlorosilanes and TiCl₄ begin to etch fluoride powders, which tests only an order. Over 17 cases, the energy of an atom's whole removal from one flat face in r²SCAN+rVV10 put 28 of 38 like pairs (74%) in the measured order, where the mark was 75% and chance gives 50%. Those cases rest on seven slabs, and no other ligand or sort of surface was tested. With two or more ligands on the atom, one search alone can miss a far lower form. "], "members": [{"member": "1", "note": "[Hf with 1 dmae] → [vacancy] + HfF₃(dmae). It starts from a rebuilt surface, 1.19 eV below the prepared one in r²SCAN+rVV10, in which the Hf atom has already come out onto the surface, 6.3 Å from its site, and has 6 F as neighbours. An O and an F have also traded sites 8 Å from that atom, which gives 0.2 eV of that gain. With 1 dmae, 1 of the surface's own O has changed site. That state's energy includes this, on which the methods can differ much. With 1 dmae, the Hf atom has moved 6.5 Å from its place in the rebuilt surface. The whole face can rebuild to a lower form. Its own record lists a doubt.", "r²SCAN+rVV10": 3.77, "HSE06-D3(BJ)": 3.4, "rev-vdW-DF2": 2.77, "RPBE": -0.07, "ωB97M-V": 3.93}, {"member": "2", "note": "[Hf with 2 dmae] → [vacancy] + HfF₂(dmae)₂. It starts from a rebuilt surface, 1.19 eV below the prepared one in r²SCAN+rVV10, in which the Hf atom has already come out onto the surface, 6.3 Å from its site, and has 6 F as neighbours. An O and an F have also traded sites 8 Å from that atom, which gives 0.2 eV of that gain. With 2 dmae, 1 of the surface's own O has changed site. That state's energy includes this, on which the methods can differ much. With 2 dmae, the Hf atom has moved 6.5 Å from its place in the rebuilt surface. The whole face can rebuild to a lower form. Its own record lists a doubt.", "r²SCAN+rVV10": 4.14, "HSE06-D3(BJ)": 3.87, "rev-vdW-DF2": 3.14, "RPBE": -0.4, "ωB97M-V": 4.45}, {"member": "3", "note": "[Hf with 3 dmae] → [vacancy] + HfF(dmae)₃. It starts from a rebuilt surface, 1.19 eV below the prepared one in r²SCAN+rVV10, in which the Hf atom has already come out onto the surface, 6.3 Å from its site, and has 6 F as neighbours. An O and an F have also traded sites 8 Å from that atom, which gives 0.2 eV of that gain. With 3 dmae, 1 of the surface's own O has changed site. That state's energy includes this, on which the methods can differ much. With 3 dmae, the Hf atom has moved 6.5 Å from its place in the rebuilt surface. The whole face can rebuild to a lower form. Its own record lists a doubt.", "r²SCAN+rVV10": 4.18, "HSE06-D3(BJ)": 4.07, "rev-vdW-DF2": 3.24, "ωB97M-V": 4.53}]}, {"quantity": "the energy of the whole removal from this site, in eV", "methods_and_checks": ["A model of a step in thermal atomic layer etching. Materials and reagents are varied systematically, so this pair needn't be a known or workable etch. Each value is the energy of its equation's right side less the left, so a large positive one is a very unfavourable step. What isn't in square brackets is a gas. Each gas is the one written molecule, though some would condense or form dimers, as those of Al and Ga do strongly. Plane-wave PAW DFT, with no zero-point terms. Learned potentials proposed the structures, r²SCAN+rVV10 converged them, and any other method is a single point on those. RPBE has no dispersion term, so can put a state that dispersion binds, as it does a large adsorbed molecule, far too high. This sort missed our check against the temperatures at which chlorosilanes and TiCl₄ begin to etch fluoride powders, which tests only an order. Over 17 cases, the energy of an atom's whole removal from one flat face in r²SCAN+rVV10 put 28 of 38 like pairs (74%) in the measured order, where the mark was 75% and chance gives 50%. Those cases rest on seven slabs, and no other ligand or sort of surface was tested. With two or more ligands on the atom, one search alone can miss a far lower form. "], "members": [{"member": "1", "note": "[surface] + Hdmae → [vacancy] + HfF₃(dmae) + HF. It starts from a rebuilt surface, 1.19 eV below the prepared one in r²SCAN+rVV10, in which the Hf atom has already come out onto the surface, 6.3 Å from its site, and has 6 F as neighbours. An O and an F have also traded sites 8 Å from that atom, which gives 0.2 eV of that gain. The whole face can rebuild to a lower form. Its own record lists a doubt.", "r²SCAN+rVV10": 2.42, "HSE06-D3(BJ)": 2.29, "rev-vdW-DF2": 1.94, "RPBE": 1.16, "ωB97M-V": 2.48}, {"member": "2", "note": "[surface] + 2 Hdmae → [vacancy] + HfF₂(dmae)₂ + 2 HF. It starts from a rebuilt surface, 1.19 eV below the prepared one in r²SCAN+rVV10, in which the Hf atom has already come out onto the surface, 6.3 Å from its site, and has 6 F as neighbours. An O and an F have also traded sites 8 Å from that atom, which gives 0.2 eV of that gain. The whole face can rebuild to a lower form. Its own record lists a doubt.", "r²SCAN+rVV10": 2.38, "HSE06-D3(BJ)": 2.31, "rev-vdW-DF2": 1.98, "RPBE": 1.71, "ωB97M-V": 2.39}, {"member": "3", "note": "[surface] + 3 Hdmae → [vacancy] + HfF(dmae)₃ + 3 HF. It starts from a rebuilt surface, 1.19 eV below the prepared one in r²SCAN+rVV10, in which the Hf atom has already come out onto the surface, 6.3 Å from its site, and has 6 F as neighbours. An O and an F have also traded sites 8 Å from that atom, which gives 0.2 eV of that gain. The whole face can rebuild to a lower form. Its own record lists a doubt.", "r²SCAN+rVV10": 2.62, "HSE06-D3(BJ)": 2.6, "rev-vdW-DF2": 2.26, "RPBE": 2.65, "ωB97M-V": 2.56}], "agreement": {"margin": 0.03, "all methods but RPBE": {"on_each_member's_sign": {"agree": 3, "disagree": 0}, "on_each_pair's_order": {"agree": 2, "disagree": 1}}, "all methods": {"on_each_member's_sign": {"agree": 3, "disagree": 0}, "on_each_pair's_order": {"agree": 2, "disagree": 1}}, "HSE06-D3(BJ) against r²SCAN+rVV10": {"on_each_member's_sign": {"agree": 3, "disagree": 0}, "on_each_pair's_order": {"agree": 2, "disagree": 0, "too_close_to_tell": 1}, "mean_difference": -0.0733, "mean_absolute_difference_as_percent_of_the_mean_size": 3.0, "mean_absolute_difference_in_changes_between_members_as_percent_of_their_mean_size": 45.8}, "rev-vdW-DF2 against r²SCAN+rVV10": {"on_each_member's_sign": {"agree": 3, "disagree": 0}, "on_each_pair's_order": {"agree": 2, "disagree": 1}, "mean_difference": -0.413, "mean_absolute_difference_as_percent_of_the_mean_size": 16.7, "mean_absolute_difference_in_changes_between_members_as_percent_of_their_mean_size": 50.0}, "ωB97M-V against r²SCAN+rVV10": {"on_each_member's_sign": {"agree": 3, "disagree": 0}, "on_each_pair's_order": {"agree": 3, "disagree": 0}, "mean_difference": 0.00333, "mean_absolute_difference_as_percent_of_the_mean_size": 1.8, "mean_absolute_difference_in_changes_between_members_as_percent_of_their_mean_size": 50.0}, "RPBE against r²SCAN+rVV10": {"on_each_member's_sign": {"agree": 3, "disagree": 0}, "on_each_pair's_order": {"agree": 2, "disagree": 1}, "mean_difference": -0.633, "mean_absolute_difference_as_percent_of_the_mean_size": 26.4, "mean_absolute_difference_in_changes_between_members_as_percent_of_their_mean_size": 537.5}}}]}